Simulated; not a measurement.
{"material": "amorphous SiO₂/largely crystalline HfO₂ with an oxide layer of 50% Be and 50% V, at 10.9×10¹⁴ cations/cm²", "family": "thinner and thicker dipole layers between amorphous silica and largely crystalline hafnia", "design": {"dopant": "V", "codopant": "Be", "share": 50, "cations": 12}, "added_cations_1e14_per_cm2": {"Be": 5.44, "V": 5.44}, "method": "Learned potentials made this structure. NEP89 quenched the two films, and PET-MAD relaxed them, and then, with every mass set to 25 u, melted the middle of the stack at 5000 K, held it at 3200 K for 4.5 ps, cooled it to 1400 K in 9 ps and then to 100 K, and relaxed it. r²SCAN at 500 eV (PAW, Γ point, dipole correction) then relaxed it for up to 12 steps, towards 0.12 eV/Å. Atoms tagged 0 stayed where the potentials put them, and those tagged 2 moved as one body. The undoped stacks' and crystalline oxides' values were calculated beforehand in the DFT code, with the same PAW files. A threshold shift is the vacuum step of a blank, which is the same stack with a layer of HfO₂, less this stack's. The blank's layer has as many cations as this one. What HSE06 adds to the blank is taken from a blank with eight. No cell was tested for whether bonds still join the silica to the hafnia.", "check_against_measurements": "At this dose the method failed its check. With La, Al and Y, mean shifts from the blank were 0.37 V off, where predicting no shift gives 0.29, though the three came out in the measured order. From the stack with no layer, which wasn't the check's zero, they were 0.20 V off. The measured values were interpolated or scaled from other doses, and the other elements and quantities are unchecked at this one. No measured shift was compared for Be. No measured shift was compared for V.", "limits": "There is no silicon channel, gate metal or fixed charge, and the layer was put at the interface by hand. The potentials have no explicit long-range electrostatics. PET-MAD's energies favour large dipoles more than r²SCAN's do, so it probably exaggerates differences between layers. The slab's free faces can set its gap. The melt's height is fixed by an assumed volume for each oxide, which the added thickness mostly repeats.", "note": "This is one small glass. Its step scatters from glass to glass by 0.6 to 1.2 V, depending on the layer, so only the mean of many is a prediction. A state's shares are as the DFT code divides it among the atoms, and another division would give other shares.", "zero_of_the_shifts": "The blank only adds HfO₂ to HfO₂, which should shift nothing, yet its vacuum step lies 0.41 ± 0.05 V from that of the stack with no layer, for an unknown cause. So the zero of these shifts is unsure by about that much, and those from the blank were mostly more negative than the measured ones. This layer's mean shift is negative from the blank and positive from the stack with no layer, so the calculation doesn't show which way it moves a threshold.", "threshold_shift_of_all_cells_V": {"mean": -0.042, "standard_error": 0.078, "cells": 124, "mean_from_the_stack_with_no_layer": 0.357}, "r2SCAN": {"vacuum_step_hafnia_less_silica_eV": -1.323, "slab_gap_eV": 2.023, "highest_filled_state_shares": {"Si": 0.0, "O": 0.95, "Hf": 0.05, "V": 0.0, "Be": 0.0}, "lowest_empty_state_shares": {"Si": 0.0, "O": 0.26, "Hf": 0.03, "V": 0.71, "Be": 0.0}, "threshold_shift_V": 0.681, "largest_force_left_eV_per_angstrom": 0.108, "dopants": {"Be": {"effective_coordination_number": 2.83, "oxygen_bond_angstrom": 1.555, "share_of_its_oxygens_on_Si": 0.69, "share_of_its_oxygens_on_Hf": 0.31}, "V": {"effective_coordination_number": 4.04, "oxygen_bond_angstrom": 1.737, "share_of_its_oxygens_on_Si": 0.22, "share_of_its_oxygens_on_Hf": 0.61}}, "Si_O_Si_bridges": 37, "oxygens_on_one_Si": 22, "O_O_bonds": 0}, "structure_from_the_learned_potentials": {"cell_angstrom": [10.5, 10.5, 30.0], "elements": "Si Si O O Si O Si O Si Si O O O O O O Si O O Si O O Si O O O O O Si O O O O Si O O Si Si O O Si O Si Si O O Si Si O O O O O O Si O O O O O O O Si O O Si O Si Si O O Si O O O O O O Hf O Hf O O O Hf O O O O O O O Hf O O Hf O O O Hf O Hf Hf Hf Hf O Hf O Hf Hf O Hf O O O O O Hf O O Hf Hf O O Hf Hf O O O O O O O O O Hf Hf O O O Hf O Hf Hf O O O V Be O Be O O O V V O Be O O O O O Be O O O Be O Be O O V V V O O", "tags": "010100001110000111011110010011111110011000011100010101100011100111101110222111122111211111221222111121221221211221212112212121111211122211211112111111111111111111111111111111111", "positions_angstrom": [[4.026, 0.804, 6.055], [5.1, 1.616, 14.336], [7.85, 9.579, 5.209], [8.028, 6.529, 9.694], [6.425, 9.243, 5.967], [7.815, 1.216, 8.423], [9.622, 6.257, 5.884], [5.628, 2.714, 8.702], [4.771, 7.707, 11.103], [2.815, 2.553, 10.626], [0.313, 2.547, 15.9], [0.784, 2.546, 5.364], [5.471, 4.987, 5.415], [0.204, 5.222, 5.184], [9.85, 6.064, 7.503], [5.642, 7.631, 9.692], [7.206, 2.521, 9.215], [10.12, 8.121, 9.603], [6.724, 6.075, 7.476], [6.491, 6.414, 9.05], [6.704, 4.417, 12.555], [3.673, 3.821, 10.054], [7.18, 2.891, 12.371], [9.876, 7.841, 5.537], [8.093, 5.905, 5.375], [1.606, 7.95, 11.131], [2.8, 4.302, 5.303], [1.184, 4.244, 7.377], [8.705, 8.006, 10.337], [7.218, 2.339, 10.849], [1.512, 6.616, 8.795], [2.04, 1.814, 9.397], [1.894, 3.595, 11.504], [4.805, 4.049, 8.944], [5.741, 5.135, 9.648], [3.598, 0.368, 7.588], [8.024, 10.09, 8.332], [1.229, 8.079, 9.544], [1.902, 10.297, 12.17], [4.524, 2.376, 5.899], [1.084, 0.961, 5.667], [5.212, 10.276, 5.583], [9.383, 9.387, 5.779], [1.623, 8.693, 12.54], [0.939, 2.133, 13.254], [9.207, 6.418, 16.418], [1.238, 4.073, 5.765], [2.177, 0.593, 8.377], [4.113, 4.438, 7.556], [5.85, 1.465, 15.786], [6.049, 7.687, 5.568], [1.862, 9.536, 9.046], [2.629, 0.649, 5.186], [7.983, 9.352, 9.767], [3.259, 9.68, 14.624], [6.734, 9.429, 7.569], [9.28, 9.691, 7.384], [1.032, 0.646, 7.255], [8.008, 3.847, 8.867], [10.269, 4.797, 9.728], [3.615, 6.469, 10.992], [10.432, 10.447, 5.086], [4.257, 4.004, 5.998], [9.665, 0.773, 14.509], [1.518, 5.781, 12.795], [8.579, 10.346, 17.679], [0.207, 8.494, 13.337], [0.467, 5.274, 8.397], [3.702, 4.401, 14.588], [4.011, 9.33, 15.979], [8.355, 6.28, 13.958], [6.55, 6.152, 5.882], [5.455, 9.663, 24.102], [7.921, 8.244, 22.76], [2.905, 9.786, 24.216], [3.932, 4.816, 12.98], [6.209, 1.899, 13.215], [0.214, 0.857, 22.267], [10.425, 9.447, 15.207], [10.428, 9.814, 24.259], [9.757, 1.24, 23.906], [1.345, 10.17, 20.383], [0.166, 8.185, 22.155], [9.098, 2.399, 21.522], [9.524, 4.577, 23.773], [9.877, 9.568, 17.107], [5.633, 7.212, 12.406], [7.144, 6.106, 20.692], [10.167, 4.457, 14.483], [10.434, 4.768, 22.006], [3.016, 6.444, 24.143], [7.945, 4.392, 22.589], [5.853, 1.351, 20.173], [0.52, 2.903, 24.052], [8.39, 6.27, 24.234], [6.676, 9.848, 22.533], [4.252, 2.757, 19.945], [0.726, 1.465, 18.26], [5.316, 4.835, 22.071], [0.86, 8.164, 19.823], [5.484, 1.188, 22.297], [6.127, 7.844, 19.893], [4.16, 8.126, 23.654], [1.85, 2.899, 22.527], [4.971, 10.415, 17.432], [2.672, 8.153, 22.24], [1.561, 9.85, 22.609], [6.65, 9.909, 20.524], [4.212, 0.94, 23.906], [10.228, 1.316, 20.254], [9.347, 8.014, 19.456], [9.582, 7.919, 23.811], [0.33, 6.329, 24.115], [5.458, 8.02, 21.901], [2.75, 4.691, 22.299], [7.306, 6.982, 18.206], [5.737, 1.63, 24.914], [5.334, 4.514, 20.024], [4.864, 6.33, 19.358], [8.607, 2.849, 24.615], [6.886, 6.218, 22.716], [8.76, 4.138, 20.655], [7.995, 0.76, 23.185], [4.238, 0.295, 13.884], [4.279, 4.827, 23.808], [6.288, 5.972, 13.768], [4.853, 5.354, 15.233], [2.258, 8.767, 18.361], [0.624, 6.878, 18.068], [3.436, 2.904, 23.977], [7.289, 9.63, 16.97], [1.563, 6.568, 20.547], [1.304, 8.052, 15.77], [5.508, 6.656, 24.09], [2.69, 1.035, 22.385], [1.643, 6.354, 22.545], [6.926, 2.948, 16.901], [4.36, 0.132, 19.576], [5.968, 4.182, 24.594], [9.246, 5.398, 19.094], [2.718, 1.28, 19.31], [3.353, 6.535, 17.063], [5.352, 6.489, 17.15], [6.797, 2.697, 23.675], [8.843, 0.193, 19.238], [8.599, 8.707, 14.702], [1.8, 0.005, 14.724], [9.039, 6.79, 18.279], [1.66, 0.764, 13.35], [8.608, 1.392, 16.988], [7.423, 8.533, 15.74], [1.486, 2.49, 20.537], [8.699, 2.736, 13.051], [6.407, 7.335, 15.59], [8.794, 5.211, 15.281], [10.048, 2.355, 14.12], [6.884, 3.252, 20.262], [1.104, 5.029, 14.14], [5.894, 4.443, 17.822], [4.062, 2.834, 14.583], [5.261, 8.485, 18.176], [2.224, 4.684, 15.054], [7.222, 4.383, 15.243], [3.463, 10.459, 11.571], [8.589, 7.912, 11.893], [3.665, 1.464, 11.386], [9.566, 2.975, 19.142], [8.786, 4.962, 9.472], [8.831, 3.813, 16.885], [9.04, 7.934, 13.333], [4.186, 9.178, 11.221], [6.29, 1.466, 18.229], [2.722, 5.187, 11.792], [1.98, 7.537, 17.234], [10.021, 2.437, 17.386], [3.404, 1.159, 17.495], [2.886, 8.443, 13.598]]}, "structure_after_r2SCAN": {"cell_angstrom": [10.5, 10.5, 30.0], "elements": "Si Si O O Si O Si O Si Si O O O O O O Si O O Si O O Si O O O O O Si O O O O Si O O Si Si O O Si O Si Si O O Si Si O O O O O O Si O O O O O O O Si O O Si O Si Si O O Si O O O O O O Hf O Hf O O O Hf O O O O O O O Hf O O Hf O O O Hf O Hf Hf Hf Hf O Hf O Hf Hf O Hf O O O O O Hf O O Hf Hf O O Hf Hf O O O O O O O O O Hf Hf O O O Hf O Hf Hf O O O V Be O Be O O O V V O Be O O O O O Be O O O Be O Be O O V V V O O", "tags": "010100001110000111011110010011111110011000011100010101100011100111101110222111122111211111221222111121221221211221212112212121111211122211211112111111111111111111111111111111111", "positions_angstrom": [[4.026, 0.804, 6.055], [5.129, 1.289, 14.268], [7.85, 9.579, 5.209], [8.045, 6.492, 9.676], [6.425, 9.243, 5.967], [7.815, 1.216, 8.423], [9.622, 6.257, 5.884], [5.628, 2.714, 8.702], [4.816, 7.566, 11.156], [2.872, 2.446, 10.653], [0.347, 2.135, 15.928], [0.784, 2.546, 5.364], [5.471, 4.987, 5.415], [0.204, 5.222, 5.184], [9.85, 6.064, 7.503], [5.661, 7.573, 9.727], [7.195, 2.488, 9.232], [10.137, 8.092, 9.576], [6.724, 6.075, 7.476], [6.501, 6.371, 9.052], [6.68, 4.087, 12.598], [3.663, 3.759, 10.067], [7.206, 2.585, 12.378], [9.876, 7.841, 5.537], [8.093, 5.905, 5.375], [1.636, 7.829, 11.058], [2.8, 4.302, 5.303], [1.184, 4.244, 7.377], [8.717, 7.972, 10.288], [7.228, 2.148, 10.829], [1.533, 6.601, 8.73], [2.038, 1.78, 9.427], [1.97, 3.435, 11.607], [4.787, 4.031, 8.949], [5.727, 5.108, 9.655], [3.598, 0.368, 7.588], [8.024, 10.09, 8.332], [1.245, 8.048, 9.486], [1.997, 10.149, 12.197], [4.524, 2.376, 5.899], [1.084, 0.961, 5.667], [5.212, 10.276, 5.583], [9.383, 9.387, 5.779], [1.68, 8.544, 12.469], [0.986, 1.865, 13.293], [9.136, 5.967, 16.426], [1.238, 4.073, 5.765], [2.177, 0.593, 8.377], [4.113, 4.438, 7.556], [5.864, 1.138, 15.711], [6.049, 7.687, 5.568], [1.87, 9.518, 9.032], [2.629, 0.649, 5.186], [8.004, 9.335, 9.759], [3.313, 9.338, 14.582], [6.734, 9.429, 7.569], [9.28, 9.691, 7.384], [1.032, 0.646, 7.255], [8.003, 3.827, 8.966], [10.301, 4.805, 9.745], [3.626, 6.347, 11.054], [10.432, 10.447, 5.086], [4.257, 4.004, 5.998], [9.725, 0.414, 14.496], [1.525, 5.599, 12.855], [8.552, 9.827, 17.655], [0.245, 8.392, 13.248], [0.467, 5.274, 8.397], [3.712, 4.051, 14.552], [4.1, 8.868, 15.874], [8.307, 5.824, 13.916], [6.55, 6.152, 5.882], [5.434, 8.99, 24.08], [7.9, 7.571, 22.738], [2.885, 9.114, 24.194], [3.987, 4.684, 13.018], [6.245, 1.536, 13.152], [0.211, 0.201, 22.252], [10.504, 9.089, 15.243], [10.408, 9.141, 24.237], [9.736, 0.567, 23.884], [1.311, 9.501, 20.378], [0.145, 7.494, 22.138], [9.104, 1.752, 21.528], [9.503, 3.904, 23.751], [9.848, 9.043, 17.093], [5.681, 6.992, 12.422], [7.116, 5.463, 20.667], [10.188, 4.076, 14.489], [10.419, 4.121, 21.989], [2.996, 5.771, 24.121], [7.924, 3.719, 22.567], [5.855, 0.73, 20.152], [0.5, 2.23, 24.03], [8.369, 5.596, 24.212], [6.656, 9.175, 22.511], [4.257, 2.138, 19.911], [0.722, 0.864, 18.234], [5.303, 4.168, 22.047], [0.893, 7.51, 19.799], [5.464, 0.515, 22.275], [6.098, 7.222, 19.886], [4.139, 7.453, 23.632], [1.829, 2.226, 22.505], [5.003, 9.836, 17.419], [2.652, 7.48, 22.218], [1.541, 9.177, 22.587], [6.617, 9.268, 20.503], [4.191, 0.267, 23.884], [10.236, 0.673, 20.239], [9.385, 7.451, 19.414], [9.561, 7.246, 23.789], [0.309, 5.656, 24.093], [5.426, 7.374, 21.885], [2.73, 4.018, 22.277], [7.284, 6.407, 18.222], [5.717, 0.957, 24.892], [5.328, 3.901, 19.984], [4.841, 5.736, 19.339], [8.587, 2.176, 24.593], [6.865, 5.545, 22.694], [8.77, 3.502, 20.645], [7.975, 0.086, 23.163], [4.265, -0.032, 13.833], [4.259, 4.154, 23.786], [6.224, 5.653, 13.753], [4.9, 4.894, 15.274], [2.264, 8.2, 18.324], [0.645, 6.294, 17.996], [3.415, 2.231, 23.955], [7.263, 9.134, 16.91], [1.562, 5.899, 20.51], [1.332, 7.62, 15.7], [5.488, 5.983, 24.068], [2.669, 0.362, 22.363], [1.622, 5.681, 22.523], [6.942, 2.423, 16.932], [4.347, -0.468, 19.528], [5.947, 3.51, 24.572], [9.263, 4.842, 19.131], [2.723, 0.7, 19.234], [3.369, 6.052, 17.016], [5.374, 5.968, 17.14], [6.776, 2.024, 23.653], [8.775, -0.362, 19.222], [8.675, 8.338, 14.662], [1.869, -0.326, 14.772], [9.024, 6.212, 18.278], [1.717, 0.516, 13.44], [8.616, 0.86, 16.96], [7.48, 8.07, 15.681], [1.488, 1.838, 20.52], [8.722, 2.402, 13.048], [6.451, 6.877, 15.566], [8.74, 4.814, 15.203], [10.069, 2.013, 14.134], [6.881, 2.626, 20.229], [1.094, 4.704, 14.134], [5.884, 3.886, 17.833], [4.046, 2.486, 14.421], [5.257, 7.903, 18.152], [2.235, 4.328, 15.011], [7.262, 3.914, 15.284], [3.56, 10.341, 11.624], [8.581, 7.836, 11.845], [3.754, 1.338, 11.349], [9.608, 2.373, 19.179], [8.808, 4.937, 9.523], [8.829, 3.27, 16.999], [9.163, 8.006, 13.192], [4.248, 9.036, 11.292], [6.292, 0.871, 18.201], [2.742, 5.059, 11.84], [1.968, 7.008, 17.165], [10.01, 1.94, 17.383], [3.444, 0.604, 17.437], [2.892, 8.156, 13.523]]}, "run_times": ["melt and quench of 2 cells with the learned potential PET-MAD, 64 runs (177 atoms): 2,160 to 5,797 s each on 4 vCPUs (AMD EPYC, Intel Xeon).", "r²SCAN relaxation, 128 runs (177 atoms): 133 to 955 s each on 16 vCPUs (AMD EPYC, Intel Xeon).", "HSE06 single point, 4 runs (177 atoms): 702 to 1,275 s each on 16 vCPUs (AMD EPYC, Intel Xeon)."]}